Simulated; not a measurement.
{"formula": "YVO4", "space_group": "I4_1/a", "property": "band gap", "method": {"name": "HSE06, without phonons or spin–orbit coupling, but for the values that name the coupling", "program": "dft", "known_error": "In our tests on 35 oxides of early transition metals to which it gave over 4 eV, HSE06's gap was always wider than the measured one, mostly an edge of absorption, by 1.0 eV on average."}, "notes": ["The remaining notes are on the crystal's structure and ground state.", "A real form can lie above another if it is made at high pressure or temperature. DFT can also misrank two forms, as r²SCAN puts rutile above anatase, and hcp Co above bcc."], "values": {"band_gap_eV": 4.4, "gap_type": "direct", "valence_top_at": "Γ", "conduction_bottom_at": "Γ", "least_direct_gap_eV": 4.4, "band_gap_with_spin_orbit_eV": 4.39}, "measured": ["Measured on YVO4 (I41/amd): band gap 3.5 eV (host of activated phosphor).", "Measured on YVO4 (zircon, I41/amd): band gap 3.8 eV (single crystal, optical absorption and reflectance).", "Measured on YVO4 (I41/amd): band gap 3.7 eV (phosphor host, Eu activated).", "Measured on YVO4 (I41/amd): band gap 3.8 eV.", "Measured on YVO4 (I41/amd): band gap 3.7 eV (host lattice of activated phosphor)."], "structure": {"origin_choice": 2, "cell": {"a": 5.027, "c": 11.205}, "sites": [["Y", "4a", 0, 0.25, 0.125], ["V", "4b", 0, 0.25, 0.625], ["O", "16f", 0.1447, 0.0034, 0.2946]], "relaxed_in": "r²SCAN", "starting_structure": "a calculated one from the Materials Project"}, "ground_state": {"method": "r²SCAN", "program": "dft", "energy_above_hull_meV_per_atom": 23, "band_gap_eV": 3.18, "magnetic_order": "none"}, "notes_on_the_results": {"notes": ["The gap with spin–orbit coupling is HSE06's, less the 0.01 eV that the coupling takes from the gap in r²SCAN on this structure.", "The remaining notes are on the crystal's structure and ground state.", "The crystal lies 23 meV per atom above another structure of this formula, a measured one (COD 9009764) in space group I4_1/amd."]}, "run_times": {"this_property": ["HSE06 single point with band energies (12 atoms, 32 k-points, bands at 2 k-points): 25 s on 16 vCPUs (AMD EPYC).", "r²SCAN+SOC single point with band energies (12 atoms, 75 k-points, with a search for the band edges): 31 s on 16 vCPUs (AMD EPYC).", "Together these used 15 vCPU-minutes.", "Of these, the runs added for a study of the band edges with spin–orbit coupling used 8.3 vCPU-minutes."]}}